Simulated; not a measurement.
{"material": "TiTe on Si(110)", "family": "metallic compounds on silicon and germanium", "design": {"semiconductor": "Si", "face": "(110)", "contact": "TiTe"}, "name": "TiTe on Si(110)", "semiconductor": "Si", "semiconductor_face": "(110)", "contact": "TiTe", "contact_structure": "relaxed from COD 1539681", "contact_space_group": "P6_3/mmc", "spin": "none, so any magnetic order is left out", "terminating_element": null, "segregated_element": null, "method": "Periodic cells of alternating semiconductor and contact, each with two interfaces and its own orientation of the contact, which takes the strain. The learned potential PET-MAD chose each cell's endings and arrangement. Our DFT code then relaxed all but the semiconductor's middle in r²SCAN (PAW, 480 eV). A barrier joins r²SCAN's Fermi level to the bulk's HSE06 band edges through the electrostatic potential in that middle, with spin–orbit coupling in the valence edge. It and the interface energy are means of the cell's two interfaces. The interface energy is against the bulk semiconductor and the strained contact, whose strain energy is the learned potential's, at the chemical potentials given, which are in the middle of any range that is left free, and against the pure element for any added atoms. That with no reservoir has each cell at the potentials that favour it least, of those that the two crystals allow. A relaxation has settled once its forces are under 0.12 eV/Å and the next step promises under 0.03 eV, or once they are under 0.35 eV/Å and two steps have gained under 0.03 eV.", "check_against_measurements": {"summary": "This method failed its comparison with measurements on such contacts. Against published barriers of 12 compound contacts on Si and Ge, half of them sputtered nitrides and most with one reading, it was 0.30 eV off (root mean square). The difference between two contacts was 0.36 eV off, which is worse than the 0.26 eV of predicting none, and had the right sign in only 7 of 18 pairs that differ by 0.2 eV or more. Three of the nitrides, including the worst miss, had an amorphous layer at the interface, which the calculation lacks, but it fails without them too. SiGe and interface energies are unchecked. So these values are this method's, and aren't known to be a real contact's.", "properties": {}}, "notes": ["every interface is clean and at 0 K; the search lets the outer 3 to 4 Å of each crystal mix, which for a reactive metal can take up most or all of the contact, as that may be only 11 Å thick", "the search is short and can miss the lowest arrangement, and the barriers have no image lowering or band bending", "the k-mesh is shifted to leave out the zone's centre, so states at a band's very edge aren't sampled; a negative barrier means that the Fermi level lies in the band, and its size is rough", "VASP supplied the band edges' small steps from the k-mesh to the true extrema, and the spin–orbit shift"], "caution": "Some of these results are doubtful; see the notes after them.", "electron_barrier_eV": 0.39, "hole_barrier_eV": 0.73, "hse06_band_gap_eV": 1.12, "interface_energy_J_per_m2": 0.76, "interface_energy_with_no_reservoir_J_per_m2": 1.21, "values_are": "means over the cells", "cells_without_a_result": 0, "barrier_standard_error_eV": 0.08, "barrier_standard_error_is": "from the 0.14 eV by which such a contact's cells usually scatter", "chemical_potentials_against_the_elements_eV": {"Si": 0.0, "Ti": -0.69, "Te": -0.69}, "cells": [{"contact_face": "(0001)", "contact_strains_percent": [5.9, -5.1], "area_angstrom2": 83.7, "formula": "Si104Te28Ti34", "electron_barrier_eV": 0.5, "hole_barrier_eV": 0.62, "interface_energy_J_per_m2": 0.74, "k_mesh": [4, 2, 1], "largest_force_eV_per_angstrom": 0.108, "relaxation_settled": true, "thickest_mixed_layer_angstrom": 0.4, "contact_atoms": 62, "contact_atoms_over_3.6_angstrom_from_the_semiconductors": 36, "structure_from_the_learned_potential": {"lattice_angstrom": [[3.846, 5.44, 0.0], [-11.539, 5.44, 0.0], [6.199, -1.458, 40.332]], "species": ["Te", "Te", "Te", "Te", "Te", "Te", "Te", "Ti", "Ti", "Ti", "Ti", "Ti", "Si", "Si", "Si", "Si", "Si", "Ti", "Si", "Ti", "Si", "Si", "Si", "Si", "Si", "Si", "Si", "Si", "Si", "Si", "Si", "Si", "Si", "Si", "Si", "Si", "Si", "Si", "Si", "Si", "Si", "Si", "Si", "Si", "Si", "Si", "Si", "Si", "Si", "Si", "Si", "Si", "Si", "Si", "Si", "Si", "Si", "Si", "Si", "Si", "Si", "Si", "Si", "Si", "Si", "Si", "Si", "Si", "Si", "Si", "Si", "Si", "Si", "Si", "Si", "Si", "Si", "Si", "Si", "Si", "Si", "Si", "Si", "Si", "Si", "Si", "Si", "Si", "Si", "Si", "Si", "Si", "Si", "Si", "Si", "Si", "Si", "Si", "Si", "Si", "Si", "Si", "Si", "Si", "Si", "Si", "Si", "Si", "Si", "Si", "Si", "Si", "Si", "Si", "Si", "Ti", "Si", "Si", "Ti", "Si", "Ti", "Ti", "Ti", "Ti", "Te", "Te", "Te", "Te", "Te", "Te", "Te", "Ti", "Ti", "Ti", "Ti", "Ti", "Ti", "Ti", "Te", "Te", "Te", "Te", "Te", "Te", "Te", "Ti", "Ti", "Ti", "Ti", "Ti", "Ti", "Ti", "Te", "Te", "Te", "Te", "Te", "Te", "Te", "Ti", "Ti", "Ti", "Ti", "Ti", "Ti", "Ti"], "cartesian_positions_angstrom": [[-1.351, 7.599, -15.224], [-7.916, 4.305, -15.119], [-7.279, 8.219, -14.796], [-1.789, 3.313, -15.013], [0.919, 1.069, -15.282], [1.601, 4.908, -14.451], [-4.559, 6.091, -14.541], [-2.1, 5.616, -13.381], [0.449, 7.182, -13.196], [-8.69, 6.265, -13.287], [-6.428, 4.638, -12.741], [0.425, 2.532, -12.966], [-6.649, 7.191, -11.887], [-0.292, 4.783, -11.814], [-1.722, 7.742, -11.825], [-6.94, 10.769, -12.007], [-8.861, 8.248, -11.542], [2.147, 5.409, -11.645], [-3.782, 4.188, -11.735], [-4.137, 6.856, -11.729], [-1.751, 2.743, -11.469], [-4.833, 9.548, -11.671], [-9.484, 6.971, -9.618], [0.039, 5.514, -9.597], [-7.837, 5.257, -9.684], [0.118, 0.171, -9.634], [-1.943, 6.824, -9.642], [-5.871, 6.595, -9.644], [-1.869, 1.485, -9.496], [-3.828, 5.31, -9.628], [-5.812, 8.072, -7.754], [-7.624, 9.572, -7.756], [0.048, 4.116, -7.696], [-1.963, 8.152, -7.705], [-9.55, 8.241, -7.666], [-7.755, 4.005, -7.705], [-1.889, 2.785, -7.589], [-3.872, 4.053, -7.658], [-5.803, 6.785, -5.779], [-1.926, 6.801, -5.775], [-9.591, 6.828, -5.777], [-1.897, 1.345, -5.741], [-7.716, 5.409, -5.79], [-3.862, 5.454, -5.762], [-11.495, 5.446, -5.784], [0.008, 5.454, -5.763], [-7.693, 4.08, -3.846], [-3.846, 4.08, -3.846], [-7.693, 9.519, -3.846], [0.0, 4.08, -3.846], [-5.77, 8.159, -3.846], [-5.77, 2.72, -3.846], [-9.616, 8.159, -3.846], [-1.923, 2.72, -3.846], [-5.77, 6.8, -1.923], [-1.923, 6.8, -1.923], [-9.616, 6.8, -1.923], [-1.923, 1.36, -1.923], [-7.693, 5.44, -1.923], [-3.846, 5.44, -1.923], [-11.539, 5.44, -1.923], [0.0, 5.44, -1.923], [-7.693, 4.08, 0.0], [-3.846, 4.08, 0.0], [-7.693, 9.519, 0.0], [0.0, 4.08, 0.0], [-5.77, 8.159, 0.0], [-5.77, 2.72, 0.0], [-9.616, 8.159, 0.0], [-1.923, 2.72, 0.0], [-5.77, 6.8, 1.923], [-1.923, 6.8, 1.923], [-9.616, 6.8, 1.923], [-1.923, 1.36, 1.923], [-7.693, 5.44, 1.923], [-3.846, 5.44, 1.923], [-11.539, 5.44, 1.923], [0.0, 5.44, 1.923], [-7.693, 4.08, 3.846], [-3.846, 4.08, 3.846], [-7.693, 9.519, 3.846], [0.0, 4.08, 3.846], [-5.77, 8.159, 3.846], [-5.77, 2.72, 3.846], [-9.616, 8.159, 3.846], [-1.923, 2.72, 3.846], [-5.786, 6.814, 5.786], [-1.93, 6.808, 5.782], [-9.602, 6.786, 5.762], [-1.929, 1.343, 5.75], [-7.69, 5.421, 5.796], [-3.86, 5.461, 5.751], [-11.537, 5.435, 5.799], [-0.012, 5.441, 5.746], [-0.004, 4.012, 7.6], [-9.591, 8.172, 7.654], [-3.85, 4.057, 7.631], [-1.936, 2.687, 7.669], [-5.812, 8.187, 7.717], [-7.707, 4.06, 7.746], [-5.775, 2.71, 7.739], [-7.71, 9.563, 7.775], [0.005, 5.315, 9.513], [-9.627, 6.75, 9.508], [-3.898, 5.429, 9.52], [-1.951, 1.324, 9.584], [-1.872, 6.727, 9.628], [-5.822, 6.822, 9.633], [-7.72, 5.374, 9.714], [-7.714, 10.823, 9.819], [-0.176, 4.003, 11.459], [-2.347, 2.562, 11.568], [-4.033, 4.248, 11.505], [0.879, 1.838, 11.549], [-5.939, 7.963, 11.713], [-3.614, 6.942, 11.694], [-1.106, 7.152, 11.919], [-8.13, 4.247, 11.8], [-8.266, 6.916, 12.13], [2.15, 3.798, 12.232], [-7.088, 10.224, 12.372], [0.872, 5.89, 13.036], [-2.076, 4.782, 13.102], [-5.902, 3.792, 13.146], [-3.2, 6.992, 14.478], [-3.636, 3.028, 14.814], [-0.75, 0.626, 14.69], [-8.954, 7.554, 14.974], [-5.822, 9.255, 14.797], [-0.195, 4.333, 15.054], [-6.371, 5.458, 15.236], [0.95, 6.358, 16.547], [0.5, 2.028, 16.625], [-5.897, 2.991, 16.549], [-2.293, 5.344, 16.474], [-8.654, 5.321, 16.748], [-4.869, 7.44, 16.593], [-7.781, 9.66, 16.638], [1.566, 4.298, 18.334], [-10.522, 5.711, 18.684], [-1.101, 6.71, 18.508], [-1.644, 2.873, 18.12], [-3.865, 8.933, 18.672], [-4.458, 5.082, 18.11], [-7.218, 7.366, 18.15], [1.112, 6.892, 20.148], [0.375, 2.496, 20.141], [-5.345, 3.586, 20.2], [-2.598, 4.55, 20.091], [-8.177, 5.868, 20.206], [-5.371, 6.863, 20.094], [-8.056, 9.054, 20.151], [-0.815, 0.65, 21.879], [-9.133, 7.575, 22.128], [-3.532, 3.09, 22.201], [-0.243, 4.75, 21.58], [-6.289, 5.371, 22.148], [-3.011, 6.957, 21.614], [-5.82, 9.173, 21.753], [0.835, 6.151, 23.68], [0.506, 3.235, 23.75], [-5.953, 3.057, 23.701], [-2.058, 5.178, 23.61], [-8.44, 5.033, 23.813], [-4.818, 7.492, 23.708], [-7.948, 9.529, 23.758]]}, "structure_relaxed_in_r2scan": {"lattice_angstrom": [[3.846, 5.44, 0.0], [-11.539, 5.44, 0.0], [6.215, -1.486, 40.328]], "species": ["Te", "Te", "Te", "Te", "Te", "Te", "Te", "Ti", "Ti", "Ti", "Ti", "Ti", "Si", "Si", "Si", "Si", "Si", "Ti", "Si", "Ti", "Si", "Si", "Si", "Si", "Si", "Si", "Si", "Si", "Si", "Si", "Si", "Si", "Si", "Si", "Si", "Si", "Si", "Si", "Si", "Si", "Si", "Si", "Si", "Si", "Si", "Si", "Si", "Si", "Si", "Si", "Si", "Si", "Si", "Si", "Si", "Si", "Si", "Si", "Si", "Si", "Si", "Si", "Si", "Si", "Si", "Si", "Si", "Si", "Si", "Si", "Si", "Si", "Si", "Si", "Si", "Si", "Si", "Si", "Si", "Si", "Si", "Si", "Si", "Si", "Si", "Si", "Si", "Si", "Si", "Si", "Si", "Si", "Si", "Si", "Si", "Si", "Si", "Si", "Si", "Si", "Si", "Si", "Si", "Si", "Si", "Si", "Si", "Si", "Si", "Si", "Si", "Si", "Si", "Si", "Si", "Ti", "Si", "Si", "Ti", "Si", "Ti", "Ti", "Ti", "Ti", "Te", "Te", "Te", "Te", "Te", "Te", "Te", "Ti", "Ti", "Ti", "Ti", "Ti", "Ti", "Ti", "Te", "Te", "Te", "Te", "Te", "Te", "Te", "Ti", "Ti", "Ti", "Ti", "Ti", "Ti", "Ti", "Te", "Te", "Te", "Te", "Te", "Te", "Te", "Ti", "Ti", "Ti", "Ti", "Ti", "Ti", "Ti"], "cartesian_positions_angstrom": [[-1.341, 7.561, -15.237], [-7.859, 4.331, -15.043], [-7.269, 8.242, -14.719], [-1.802, 3.385, -15.0], [0.944, 1.109, -15.232], [1.607, 4.93, -14.477], [-4.601, 6.088, -14.528], [-2.14, 5.667, -13.365], [0.448, 7.168, -13.197], [-8.683, 6.302, -13.199], [-6.522, 4.69, -12.569], [0.587, 2.468, -12.83], [-6.606, 7.245, -11.806], [-0.34, 4.761, -11.818], [-1.699, 7.764, -11.802], [-6.996, 10.723, -11.953], [-8.754, 8.335, -11.499], [2.085, 5.393, -11.643], [-3.836, 4.172, -11.733], [-4.105, 6.885, -11.713], [-1.721, 2.695, -11.534], [-4.956, 9.471, -11.679], [-9.499, 6.975, -9.654], [0.026, 5.496, -9.602], [-7.865, 5.241, -9.724], [0.101, 0.159, -9.624], [-1.936, 6.814, -9.638], [-5.863, 6.554, -9.624], [-1.881, 1.486, -9.507], [-3.822, 5.273, -9.614], [-5.811, 8.054, -7.748], [-7.629, 9.56, -7.753], [0.05, 4.106, -7.697], [-1.977, 8.147, -7.699], [-9.549, 8.219, -7.678], [-7.769, 4.008, -7.717], [-1.892, 2.778, -7.59], [-3.878, 4.04, -7.632], [-5.807, 6.78, -5.774], [-1.926, 6.799, -5.771], [-9.594, 6.826, -5.775], [-1.897, 1.34, -5.743], [-7.721, 5.402, -5.795], [-3.863, 5.454, -5.756], [-11.497, 5.438, -5.79], [0.007, 5.447, -5.768], [-7.693, 4.08, -3.846], [-3.846, 4.08, -3.846], [-7.693, 9.519, -3.846], [0.0, 4.08, -3.846], [-5.77, 8.159, -3.846], [-5.77, 2.72, -3.846], [-9.616, 8.159, -3.846], [-1.923, 2.72, -3.846], [-5.77, 6.8, -1.923], [-1.923, 6.8, -1.923], [-9.616, 6.8, -1.923], [-1.923, 1.36, -1.923], [-7.693, 5.44, -1.923], [-3.846, 5.44, -1.923], [-11.539, 5.44, -1.923], [0.0, 5.44, -1.923], [-7.693, 4.08, 0.0], [-3.846, 4.08, 0.0], [-7.693, 9.519, 0.0], [0.0, 4.08, 0.0], [-5.77, 8.159, 0.0], [-5.77, 2.72, 0.0], [-9.616, 8.159, 0.0], [-1.923, 2.72, 0.0], [-5.77, 6.8, 1.923], [-1.923, 6.8, 1.923], [-9.616, 6.8, 1.923], [-1.923, 1.36, 1.923], [-7.693, 5.44, 1.923], [-3.846, 5.44, 1.923], [-11.539, 5.44, 1.923], [0.0, 5.44, 1.923], [-7.693, 4.08, 3.846], [-3.846, 4.08, 3.846], [-7.693, 9.519, 3.846], [0.0, 4.08, 3.846], [-5.77, 8.159, 3.846], [-5.77, 2.72, 3.846], [-9.616, 8.159, 3.846], [-1.923, 2.72, 3.846], [-5.791, 6.813, 5.787], [-1.939, 6.806, 5.783], [-9.612, 6.791, 5.756], [-1.934, 1.353, 5.754], [-7.698, 5.424, 5.789], [-3.868, 5.452, 5.759], [-11.543, 5.438, 5.8], [-0.017, 5.446, 5.738], [-0.012, 4.03, 7.589], [-9.59, 8.194, 7.628], [-3.869, 4.055, 7.645], [-1.942, 2.698, 7.675], [-5.833, 8.18, 7.72], [-7.716, 4.046, 7.719], [-5.792, 2.696, 7.745], [-7.717, 9.583, 7.776], [-0.0, 5.344, 9.498], [-9.651, 6.747, 9.45], [-3.96, 5.415, 9.553], [-1.948, 1.341, 9.594], [-1.907, 6.72, 9.654], [-5.864, 6.861, 9.676], [-7.752, 5.367, 9.677], [-7.724, 10.825, 9.84], [-0.177, 4.03, 11.444], [-2.353, 2.57, 11.594], [-4.063, 4.254, 11.558], [0.881, 1.85, 11.522], [-5.911, 8.025, 11.749], [-3.584, 6.967, 11.724], [-1.081, 7.127, 11.958], [-8.159, 4.332, 11.823], [-8.208, 6.997, 11.91], [2.164, 3.841, 12.133], [-7.145, 10.29, 12.385], [0.921, 5.891, 13.044], [-2.06, 4.747, 13.118], [-5.967, 3.784, 13.173], [-3.182, 6.943, 14.505], [-3.643, 2.974, 14.781], [-0.713, 0.63, 14.766], [-8.898, 7.495, 14.911], [-5.794, 9.228, 14.788], [-0.156, 4.322, 15.015], [-6.351, 5.446, 15.249], [0.894, 6.359, 16.523], [0.624, 2.094, 16.609], [-5.856, 2.967, 16.566], [-2.218, 5.334, 16.484], [-8.608, 5.252, 16.754], [-4.874, 7.456, 16.622], [-7.712, 9.589, 16.633], [1.604, 4.32, 18.329], [-10.505, 5.724, 18.643], [-1.069, 6.702, 18.524], [-1.61, 2.845, 18.114], [-3.846, 8.907, 18.683], [-4.411, 5.059, 18.096], [-7.198, 7.354, 18.213], [1.136, 6.886, 20.148], [0.413, 2.508, 20.126], [-5.348, 3.635, 20.207], [-2.549, 4.55, 20.076], [-8.168, 5.832, 20.222], [-5.294, 6.781, 20.094], [-8.047, 9.075, 20.168], [-0.808, 0.666, 21.879], [-9.118, 7.558, 22.111], [-3.492, 3.094, 22.182], [-0.212, 4.726, 21.607], [-6.268, 5.36, 22.16], [-2.964, 6.928, 21.641], [-5.814, 9.149, 21.758], [0.809, 6.155, 23.714], [0.522, 3.196, 23.746], [-5.875, 3.012, 23.709], [-2.019, 5.176, 23.654], [-8.399, 5.017, 23.784], [-4.797, 7.47, 23.697], [-8.034, 9.549, 23.724]]}}, {"contact_face": "(0001)", "contact_strains_percent": [4.9, -6.8], "area_angstrom2": 104.6, "formula": "Si131Te37Ti46", "electron_barrier_eV": 0.38, "hole_barrier_eV": 0.74, "interface_energy_J_per_m2": 0.78, "rough_electron_barriers_at_the_semiconductors_upper_and_lower_faces_from_the_field_in_its_middle_eV": [0.49, 0.27], "k_mesh": [4, 2, 1], "largest_force_eV_per_angstrom": 0.068, "relaxation_settled": true, "thickest_mixed_layer_angstrom": 1.6, "contact_atoms": 83, "contact_atoms_over_3.6_angstrom_from_the_semiconductors": 56, "structure_from_the_learned_potential": {"lattice_angstrom": [[-7.693, 5.44, 0.0], [-3.846, -10.879, 0.0], [-0.322, 1.184, 41.263]], "species": ["Te", "Te", "Te", "Te", "Te", "Te", "Te", "Te", "Te", "Ti", "Ti", "Ti", "Ti", "Ti", "Ti", "Ti", "Te", "Si", "Si", "Si", "Si", "Si", "Ti", "Si", "Si", "Si", "Si", "Ti", "Si", "Ti", "Si", "Si", "Si", "Si", "Si", "Si", "Si", "Si", "Si", "Si", "Si", "Si", "Si", "Si", "Si", "Si", "Si", "Si", "Si", "Si", "Si", "Si", "Si", "Si", "Si", "Si", "Si", "Si", "Si", "Si", "Si", "Si", "Si", "Si", "Si", "Si", "Si", "Si", "Si", "Si", "Si", "Si", "Si", "Si", "Si", "Si", "Si", "Si", "Si", "Si", "Si", "Si", "Si", "Si", "Si", "Si", "Si", "Si", "Si", "Si", "Si", "Si", "Si", "Si", "Si", "Si", "Si", "Si", "Si", "Si", "Si", "Si", "Si", "Si", "Si", "Si", "Si", "Si", "Si", "Si", "Si", "Si", "Si", "Si", "Si", "Si", "Si", "Si", "Si", "Si", "Si", "Si", "Si", "Si", "Si", "Si", "Si", "Si", "Si", "Si", "Si", "Si", "Si", "Si", "Si", "Si", "Si", "Si", "Si", "Si", "Si", "Si", "Si", "Ti", "Si", "Si", "Si", "Si", "Si", "Si", "Si", "Si", "Ti", "Ti", "Ti", "Ti", "Ti", "Ti", "Ti", "Ti", "Te", "Te", "Te", "Te", "Te", "Te", "Te", "Te", "Te", "Ti", "Ti", "Ti", "Ti", "Ti", "Ti", "Ti", "Ti", "Ti", "Te", "Te", "Te", "Te", "Te", "Te", "Te", "Te", "Te", "Ti", "Ti", "Ti", "Ti", "Ti", "Ti", "Ti", "Ti", "Ti", "Te", "Te", "Te", "Te", "Te", "Te", "Te", "Te", "Te", "Ti", "Ti", "Ti", "Ti", "Ti", "Ti", "Ti", "Ti", "Ti"], "cartesian_positions_angstrom": [[-8.946, -0.335, -15.84], [-4.53, -6.37, -15.636], [-8.012, -6.934, -15.524], [-10.084, -3.944, -15.27], [-5.544, 0.39, -15.394], [-6.842, -3.34, -14.971], [-7.615, 3.39, -15.147], [-1.988, 0.91, -15.185], [-3.371, -2.627, -15.094], [-4.246, -8.242, -13.558], [-3.883, 1.988, -13.502], [-1.93, -1.164, -13.329], [-2.848, -5.032, -13.608], [-9.739, -6.137, -13.39], [-6.238, -5.985, -13.537], [-5.48, -1.514, -13.353], [-7.85, 0.077, -12.793], [-10.011, -3.839, -12.258], [-5.007, -4.098, -12.467], [-3.848, -0.004, -12.045], [-4.205, -6.395, -11.817], [-5.778, 2.588, -11.724], [-7.538, -4.047, -11.814], [-1.88, -2.998, -11.662], [-5.979, -8.277, -11.695], [-7.707, 4.07, -11.596], [-7.813, -6.701, -11.604], [-9.499, -1.631, -11.264], [-6.859, -1.726, -11.023], [-4.336, -2.2, -10.982], [-9.619, -3.999, -9.753], [-0.009, 0.015, -9.677], [-5.73, -4.07, -9.691], [-3.879, 0.154, -9.624], [-5.819, 1.473, -9.612], [-1.905, -4.161, -9.644], [-5.749, -9.44, -9.625], [-3.834, -5.55, -9.604], [-7.622, -0.067, -9.492], [-7.702, -5.428, -9.591], [-3.848, -1.38, -7.788], [-9.593, -2.732, -7.725], [-5.769, -2.755, -7.708], [-1.904, -2.73, -7.736], [-7.718, 4.139, -7.715], [-5.807, 2.792, -7.687], [-5.756, -8.143, -7.682], [-7.684, -6.784, -7.671], [-3.824, -6.829, -7.652], [-7.67, -1.387, -7.586], [-5.744, -4.087, -5.763], [-5.761, 1.374, -5.787], [-1.918, -4.062, -5.779], [-5.782, -9.521, -5.77], [-9.62, -4.085, -5.781], [-3.852, -0.016, -5.811], [-7.685, -5.419, -5.758], [-0.014, 0.008, -5.766], [-3.825, -5.437, -5.759], [-7.687, 0.022, -5.727], [-3.846, -1.36, -3.846], [-7.693, -6.8, -3.846], [-7.693, 4.08, -3.846], [-3.846, -6.8, -3.846], [-7.693, -1.36, -3.846], [-5.77, -8.159, -3.846], [-5.77, -2.72, -3.846], [-9.616, -2.72, -3.846], [-1.923, -2.72, -3.846], [-5.77, 2.72, -3.846], [-5.77, -9.519, -1.923], [-5.77, -4.08, -1.923], [-9.616, -4.08, -1.923], [-1.923, -4.08, -1.923], [-5.77, 1.36, -1.923], [-3.846, -5.44, -1.923], [-3.846, 0.0, -1.923], [-7.693, 0.0, -1.923], [0.0, 0.0, -1.923], [-7.693, -5.44, -1.923], [-3.846, -6.8, 0.0], [-3.846, -1.36, 0.0], [-7.693, -1.36, 0.0], [-7.693, 4.08, 0.0], [-7.693, -6.8, 0.0], [-1.923, -2.72, 0.0], [-5.77, -8.159, 0.0], [-5.77, 2.72, 0.0], [-9.616, -2.72, 0.0], [-5.77, -2.72, 0.0], [-1.923, -4.08, 1.923], [-5.77, -9.519, 1.923], [-5.77, 1.36, 1.923], [-9.616, -4.08, 1.923], [-5.77, -4.08, 1.923], [0.0, 0.0, 1.923], [-3.846, -5.44, 1.923], [-7.693, -5.44, 1.923], [-7.693, 0.0, 1.923], [-3.846, 0.0, 1.923], [-7.693, 4.08, 3.846], [-3.846, -6.8, 3.846], [-7.693, -6.8, 3.846], [-7.693, -1.36, 3.846], [-3.846, -1.36, 3.846], [-9.616, -2.72, 3.846], [-1.923, -2.72, 3.846], [-5.77, -2.72, 3.846], [-5.77, 2.72, 3.846], [-5.77, -8.159, 3.846], [-9.636, -4.093, 5.756], [-1.903, -4.1, 5.755], [-5.787, -4.12, 5.74], [-5.754, 1.383, 5.806], [-5.782, -9.492, 5.794], [-7.669, 0.008, 5.758], [-0.018, -0.002, 5.77], [-3.836, 0.001, 5.761], [-7.727, -5.46, 5.806], [-3.846, -5.44, 5.764], [-3.785, -1.441, 7.62], [-5.754, -2.72, 7.614], [-7.72, -1.423, 7.623], [-3.87, -6.796, 7.684], [-9.657, -2.712, 7.651], [-5.838, -8.09, 7.712], [-1.838, -2.764, 7.682], [-7.677, 4.1, 7.711], [-5.781, 2.706, 7.789], [-7.752, -6.744, 7.811], [-3.795, -0.128, 9.521], [-3.902, -10.693, 9.503], [-3.811, -5.417, 9.586], [-5.764, 1.13, 9.575], [-5.735, -4.014, 9.552], [-2.043, 1.437, 9.621], [-1.823, -4.129, 9.621], [-7.654, -0.252, 9.632], [-9.677, -3.892, 9.663], [-7.75, -5.304, 9.741], [-5.85, 3.9, 11.56], [-1.753, -2.648, 11.538], [-3.734, -1.346, 11.544], [-5.654, -5.719, 11.595], [-0.326, -0.676, 11.626], [-7.553, -1.778, 11.668], [-5.544, -3.045, 11.702], [-6.094, -8.434, 11.764], [-3.104, -5.993, 11.812], [-9.711, -2.868, 11.84], [-5.851, 1.568, 11.869], [-8.07, -5.426, 12.202], [-8.348, 0.546, 12.09], [-3.446, -3.744, 13.27], [-2.097, 0.102, 13.282], [-5.578, -0.648, 13.226], [-8.028, -7.797, 13.393], [-7.565, 2.82, 13.38], [-10.202, -5.041, 13.447], [-4.494, -7.45, 13.426], [-7.568, 0.26, 14.938], [-6.46, -6.413, 15.258], [-1.901, -2.081, 15.144], [-4.058, 0.787, 15.035], [-5.342, -2.758, 15.075], [-3.118, -5.851, 15.283], [-8.677, -3.377, 15.129], [-4.415, -9.517, 15.179], [-6.029, 3.896, 15.435], [-2.259, 0.123, 16.988], [-5.672, -0.634, 16.884], [-4.592, -7.52, 17.025], [-7.856, -8.188, 16.947], [-7.71, 2.189, 16.848], [-3.437, -3.546, 16.876], [-6.823, -3.988, 16.958], [-10.212, -4.541, 17.031], [-8.865, -1.312, 16.958], [-3.75, -1.5, 18.731], [-7.082, -2.072, 18.925], [-6.145, -8.768, 18.951], [-5.778, 1.554, 18.693], [-9.208, 0.953, 18.687], [-4.9, -5.121, 18.598], [-8.28, -5.808, 18.548], [-7.933, 4.487, 18.587], [-10.434, -2.66, 18.993], [-2.128, -0.231, 20.47], [-5.621, -0.388, 20.56], [-4.726, -6.935, 20.608], [-8.145, -7.778, 20.575], [-7.64, 2.392, 20.547], [-3.351, -3.826, 20.557], [-6.747, -4.617, 20.521], [-10.143, -5.226, 20.465], [-8.975, -0.896, 20.639], [-1.884, -2.167, 22.302], [-5.352, -2.739, 22.135], [-4.428, -9.502, 22.094], [-3.965, 0.773, 22.336], [-7.401, 0.309, 22.538], [-3.151, -5.795, 22.562], [-6.563, -6.425, 22.554], [-6.102, 3.834, 22.444], [-8.726, -3.458, 22.128], [-2.037, -0.002, 24.173], [-5.526, -0.869, 24.246], [-4.614, -7.683, 24.115], [-7.987, -8.137, 24.171], [-7.743, 2.701, 24.206], [-3.556, -3.248, 24.117], [-6.855, -3.851, 24.173], [-10.434, -4.773, 24.136], [-8.8, -1.621, 24.132]]}, "structure_relaxed_in_r2scan": {"lattice_angstrom": [[-7.693, 5.44, 0.0], [-3.846, -10.879, 0.0], [-0.365, 1.279, 41.255]], "species": ["Te", "Te", "Te", "Te", "Te", "Te", "Te", "Te", "Te", "Ti", "Ti", "Ti", "Ti", "Ti", "Ti", "Ti", "Te", "Si", "Si", "Si", "Si", "Si", "Ti", "Si", "Si", "Si", "Si", "Ti", "Si", "Ti", "Si", "Si", "Si", "Si", "Si", "Si", "Si", "Si", "Si", "Si", "Si", "Si", "Si", "Si", "Si", "Si", "Si", "Si", "Si", "Si", "Si", "Si", "Si", "Si", "Si", "Si", "Si", "Si", "Si", "Si", "Si", "Si", "Si", "Si", "Si", "Si", "Si", "Si", "Si", "Si", "Si", "Si", "Si", "Si", "Si", "Si", "Si", "Si", "Si", "Si", "Si", "Si", "Si", "Si", "Si", "Si", "Si", "Si", "Si", "Si", "Si", "Si", "Si", "Si", "Si", "Si", "Si", "Si", "Si", "Si", "Si", "Si", "Si", "Si", "Si", "Si", "Si", "Si", "Si", "Si", "Si", "Si", "Si", "Si", "Si", "Si", "Si", "Si", "Si", "Si", "Si", "Si", "Si", "Si", "Si", "Si", "Si", "Si", "Si", "Si", "Si", "Si", "Si", "Si", "Si", "Si", "Si", "Si", "Si", "Si", "Si", "Si", "Si", "Ti", "Si", "Si", "Si", "Si", "Si", "Si", "Si", "Si", "Ti", "Ti", "Ti", "Ti", "Ti", "Ti", "Ti", "Ti", "Te", "Te", "Te", "Te", "Te", "Te", "Te", "Te", "Te", "Ti", "Ti", "Ti", "Ti", "Ti", "Ti", "Ti", "Ti", "Ti", "Te", "Te", "Te", "Te", "Te", "Te", "Te", "Te", "Te", "Ti", "Ti", "Ti", "Ti", "Ti", "Ti", "Ti", "Ti", "Ti", "Te", "Te", "Te", "Te", "Te", "Te", "Te", "Te", "Te", "Ti", "Ti", "Ti", "Ti", "Ti", "Ti", "Ti", "Ti", "Ti"], "cartesian_positions_angstrom": [[-8.906, -0.443, -15.848], [-4.511, -6.462, -15.603], [-7.958, -6.984, -15.5], [-10.035, -4.011, -15.25], [-5.474, 0.288, -15.452], [-6.825, -3.408, -14.898], [-7.578, 3.336, -15.123], [-1.936, 0.847, -15.14], [-3.349, -2.73, -15.033], [-4.19, -8.293, -13.533], [-3.82, 1.975, -13.476], [-1.964, -1.227, -13.236], [-2.849, -5.284, -13.642], [-9.622, -6.168, -13.386], [-6.178, -5.916, -13.514], [-5.52, -1.522, -13.315], [-7.816, 0.163, -12.84], [-9.92, -3.856, -12.247], [-4.819, -4.061, -12.354], [-3.894, -0.023, -11.992], [-4.247, -6.477, -11.784], [-5.752, 2.622, -11.732], [-7.439, -4.026, -11.78], [-2.528, -3.333, -11.837], [-5.95, -8.225, -11.687], [-7.664, 4.201, -11.676], [-7.781, -6.68, -11.586], [-9.505, -1.536, -11.338], [-6.971, -1.673, -11.058], [-4.523, -2.114, -10.742], [-9.593, -3.946, -9.745], [0.043, 0.031, -9.683], [-5.725, -4.154, -9.67], [-3.851, 0.248, -9.605], [-5.829, 1.525, -9.621], [-2.002, -4.215, -9.713], [-5.697, -9.405, -9.625], [-3.873, -5.653, -9.559], [-7.641, -0.013, -9.519], [-7.726, -5.428, -9.556], [-3.843, -1.357, -7.794], [-9.585, -2.735, -7.701], [-5.773, -2.736, -7.747], [-1.93, -2.758, -7.792], [-7.743, 4.135, -7.733], [-5.821, 2.805, -7.678], [-5.764, -8.159, -7.652], [-7.687, -6.791, -7.649], [-3.829, -6.873, -7.603], [-7.68, -1.354, -7.616], [-5.738, -4.067, -5.782], [-5.772, 1.375, -5.788], [-1.925, -4.056, -5.796], [-5.792, -9.532, -5.755], [-9.615, -4.092, -5.776], [-3.861, -0.015, -5.807], [-7.676, -5.416, -5.75], [-0.022, 0.0, -5.773], [-3.829, -5.433, -5.756], [-7.694, 0.021, -5.735], [-3.846, -1.36, -3.846], [-7.693, -6.8, -3.846], [-7.693, 4.08, -3.846], [-3.846, -6.8, -3.846], [-7.693, -1.36, -3.846], [-5.77, -8.159, -3.846], [-5.77, -2.72, -3.846], [-9.616, -2.72, -3.846], [-1.923, -2.72, -3.846], [-5.77, 2.72, -3.846], [-5.77, -9.519, -1.923], [-5.77, -4.08, -1.923], [-9.616, -4.08, -1.923], [-1.923, -4.08, -1.923], [-5.77, 1.36, -1.923], [-3.846, -5.44, -1.923], [-3.846, 0.0, -1.923], [-7.693, 0.0, -1.923], [0.0, 0.0, -1.923], [-7.693, -5.44, -1.923], [-3.846, -6.8, 0.0], [-3.846, -1.36, 0.0], [-7.693, -1.36, 0.0], [-7.693, 4.08, 0.0], [-7.693, -6.8, 0.0], [-1.923, -2.72, 0.0], [-5.77, -8.159, 0.0], [-5.77, 2.72, 0.0], [-9.616, -2.72, 0.0], [-5.77, -2.72, 0.0], [-1.923, -4.08, 1.923], [-5.77, -9.519, 1.923], [-5.77, 1.36, 1.923], [-9.616, -4.08, 1.923], [-5.77, -4.08, 1.923], [0.0, 0.0, 1.923], [-3.846, -5.44, 1.923], [-7.693, -5.44, 1.923], [-7.693, 0.0, 1.923], [-3.846, 0.0, 1.923], [-7.693, 4.08, 3.846], [-3.846, -6.8, 3.846], [-7.693, -6.8, 3.846], [-7.693, -1.36, 3.846], [-3.846, -1.36, 3.846], [-9.616, -2.72, 3.846], [-1.923, -2.72, 3.846], [-5.77, -2.72, 3.846], [-5.77, 2.72, 3.846], [-5.77, -8.159, 3.846], [-9.634, -4.091, 5.754], [-1.909, -4.104, 5.755], [-5.794, -4.116, 5.748], [-5.758, 1.378, 5.804], [-5.777, -9.494, 5.792], [-7.672, 0.004, 5.762], [-0.012, 0.003, 5.762], [-3.835, 0.005, 5.758], [-7.729, -5.462, 5.804], [-3.854, -5.44, 5.767], [-3.792, -1.44, 7.615], [-5.758, -2.724, 7.631], [-7.728, -1.424, 7.632], [-3.872, -6.791, 7.692], [-9.664, -2.72, 7.657], [-5.834, -8.1, 7.713], [-1.842, -2.755, 7.671], [-7.674, 4.096, 7.691], [-5.779, 2.697, 7.782], [-7.75, -6.755, 7.8], [-3.802, -0.133, 9.513], [-3.906, -10.727, 9.494], [-3.802, -5.385, 9.577], [-5.766, 1.137, 9.587], [-5.777, -4.017, 9.569], [-2.037, 1.428, 9.62], [-1.822, -4.107, 9.616], [-7.665, -0.249, 9.637], [-9.673, -3.929, 9.65], [-7.762, -5.358, 9.742], [-5.855, 3.928, 11.588], [-1.754, -2.621, 11.55], [-3.747, -1.298, 11.567], [-5.646, -5.693, 11.623], [-0.342, -0.662, 11.638], [-7.606, -1.769, 11.658], [-5.604, -3.05, 11.747], [-6.117, -8.458, 11.753], [-3.076, -5.978, 11.791], [-9.713, -2.947, 11.834], [-5.797, 1.588, 11.875], [-8.087, -5.349, 12.206], [-8.316, 0.572, 12.106], [-3.476, -3.675, 13.217], [-2.096, 0.059, 13.325], [-5.602, -0.642, 13.236], [-8.003, -7.772, 13.409], [-7.554, 2.84, 13.38], [-10.286, -5.042, 13.446], [-4.412, -7.512, 13.365], [-7.568, 0.301, 14.952], [-6.439, -6.393, 15.249], [-1.911, -2.079, 15.147], [-4.076, 0.811, 15.046], [-5.348, -2.744, 15.098], [-3.108, -5.791, 15.197], [-8.691, -3.373, 15.123], [-4.454, -9.502, 15.2], [-6.026, 3.916, 15.401], [-2.279, 0.137, 17.004], [-5.668, -0.621, 16.881], [-4.548, -7.452, 16.989], [-7.86, -8.141, 16.929], [-7.696, 2.275, 16.858], [-3.414, -3.553, 16.866], [-6.839, -3.994, 16.951], [-10.233, -4.535, 17.024], [-8.892, -1.308, 16.927], [-3.737, -1.507, 18.748], [-7.093, -2.06, 18.888], [-6.158, -8.724, 18.923], [-5.772, 1.562, 18.703], [-9.193, 0.955, 18.666], [-4.886, -5.101, 18.6], [-8.277, -5.764, 18.557], [-7.931, 4.51, 18.619], [-10.438, -2.65, 18.969], [-2.116, -0.2, 20.479], [-5.636, -0.422, 20.544], [-4.736, -6.934, 20.587], [-8.171, -7.679, 20.555], [-7.648, 2.38, 20.572], [-3.32, -3.86, 20.585], [-6.718, -4.6, 20.537], [-10.103, -5.222, 20.49], [-8.989, -0.901, 20.628], [-1.896, -2.134, 22.32], [-5.334, -2.75, 22.139], [-4.421, -9.501, 22.082], [-3.974, 0.794, 22.308], [-7.389, 0.292, 22.518], [-3.148, -5.816, 22.549], [-6.554, -6.411, 22.546], [-6.108, 3.847, 22.482], [-8.708, -3.451, 22.135], [-2.051, 0.054, 24.201], [-5.512, -0.925, 24.249], [-4.604, -7.72, 24.109], [-7.913, -8.138, 24.168], [-7.777, 2.726, 24.233], [-3.6, -3.224, 24.162], [-6.858, -3.794, 24.209], [-10.433, -4.714, 24.143], [-8.783, -1.627, 24.129]]}}, {"contact_face": "(0001)", "contact_strains_percent": [4.9, -6.8], "area_angstrom2": 104.6, "formula": "Si131Te36Ti45", "electron_barrier_eV": 0.28, "hole_barrier_eV": 0.84, "interface_energy_J_per_m2": 0.76, "rough_electron_barriers_at_the_semiconductors_upper_and_lower_faces_from_the_field_in_its_middle_eV": [0.35, 0.2], "k_mesh": [4, 2, 1], "largest_force_eV_per_angstrom": 0.104, "relaxation_settled": true, "thickest_mixed_layer_angstrom": 1.6, "contact_atoms": 81, "contact_atoms_over_3.6_angstrom_from_the_semiconductors": 55, "structure_from_the_learned_potential": {"lattice_angstrom": [[3.846, 5.44, 0.0], [-11.539, 10.879, 0.0], [-0.866, -0.312, 41.021]], "species": ["Te", "Te", "Te", "Te", "Te", "Te", "Te", "Te", "Te", "Ti", "Ti", "Ti", "Ti", "Ti", "Si", "Ti", "Ti", "Si", "Si", "Si", "Si", "Si", "Si", "Si", "Si", "Si", "Ti", "Si", "Si", "Si", "Si", "Si", "Si", "Si", "Si", "Si", "Si", "Si", "Si", "Si", "Si", "Si", "Si", "Si", "Si", "Si", "Si", "Si", "Si", "Si", "Si", "Si", "Si", "Si", "Si", "Si", "Si", "Si", "Si", "Si", "Si", "Si", "Si", "Si", "Si", "Si", "Si", "Si", "Si", "Si", "Si", "Si", "Si", "Si", "Si", "Si", "Si", "Si", "Si", "Si", "Si", "Si", "Si", "Si", "Si", "Si", "Si", "Si", "Si", "Si", "Si", "Si", "Si", "Si", "Si", "Si", "Si", "Si", "Si", "Si", "Si", "Si", "Si", "Si", "Si", "Si", "Si", "Si", "Si", "Si", "Si", "Si", "Si", "Si", "Si", "Si", "Si", "Si", "Si", "Si", "Si", "Si", "Si", "Si", "Si", "Si", "Si", "Si", "Si", "Si", "Si", "Si", "Si", "Si", "Si", "Si", "Si", "Si", "Si", "Si", "Si", "Si", "Ti", "Ti", "Si", "Si", "Si", "Ti", "Si", "Si", "Si", "Ti", "Ti", "Ti", "Ti", "Ti", "Ti", "Ti", "Te", "Te", "Te", "Te", "Te", "Te", "Te", "Te", "Te", "Ti", "Ti", "Ti", "Ti", "Ti", "Ti", "Ti", "Ti", "Ti", "Te", "Te", "Te", "Te", "Te", "Te", "Te", "Te", "Te", "Ti", "Ti", "Ti", "Ti", "Ti", "Ti", "Ti", "Ti", "Ti", "Te", "Te", "Te", "Te", "Te", "Te", "Te", "Te", "Te", "Ti", "Ti", "Ti", "Ti", "Ti", "Ti", "Ti", "Ti", "Ti"], "cartesian_positions_angstrom": [[-1.255, 8.995, -15.357], [-1.582, 5.417, -14.876], [-7.098, 12.517, -15.256], [1.71, 7.267, -15.318], [1.355, 3.626, -15.021], [-10.731, 10.855, -15.124], [-7.697, 9.016, -14.95], [-4.197, 10.856, -15.174], [-4.521, 7.096, -14.725], [-5.505, 9.245, -13.324], [-7.999, 14.163, -13.324], [-8.629, 11.116, -13.277], [-0.114, 1.907, -13.299], [-2.211, 10.55, -13.214], [-5.596, 14.361, -12.195], [-4.115, 6.927, -11.886], [-5.366, 11.773, -11.887], [-11.073, 10.647, -11.865], [-3.851, 4.196, -11.78], [-6.721, 7.403, -11.83], [-2.051, 2.561, -11.706], [-9.704, 13.177, -11.674], [-1.935, 8.254, -11.652], [-0.053, 3.801, -11.583], [-7.256, 9.779, -11.544], [-3.927, 9.51, -11.437], [-7.48, 13.708, -10.588], [0.008, 5.348, -9.773], [-1.913, 6.8, -9.738], [-3.845, 5.392, -9.705], [-5.778, 6.822, -9.679], [1.863, 6.811, -9.676], [0.011, 0.088, -9.585], [-3.814, 10.864, -9.539], [-7.576, 10.84, -9.495], [-9.519, 12.212, -9.497], [-5.703, 12.217, -9.392], [-1.919, 8.127, -7.751], [-0.03, 4.074, -7.762], [-5.748, 8.13, -7.708], [-7.679, 14.991, -7.689], [-3.86, 4.083, -7.726], [-1.954, 2.703, -7.731], [-3.844, 9.475, -7.666], [1.938, 2.768, -7.66], [-7.636, 9.503, -7.6], [-5.741, 13.668, -7.606], [-5.757, 12.235, -5.741], [-1.914, 6.798, -5.79], [-5.761, 6.785, -5.774], [-9.602, 12.255, -5.763], [1.902, 6.808, -5.785], [-7.681, 10.901, -5.735], [-3.84, 5.435, -5.784], [-3.837, 10.867, -5.767], [-11.539, 10.919, -5.761], [-0.006, 5.421, -5.799], [-7.693, 9.519, -3.846], [-3.846, 4.08, -3.846], [-3.846, 9.519, -3.846], [-7.693, 14.959, -3.846], [0.0, 4.08, -3.846], [-5.77, 13.599, -3.846], [-1.923, 8.159, -3.846], [-5.77, 8.159, -3.846], [-9.616, 13.599, -3.846], [-1.923, 2.72, -3.846], [-5.77, 12.239, -1.923], [-1.923, 6.8, -1.923], [-5.77, 6.8, -1.923], [-9.616, 12.239, -1.923], [1.923, 6.8, -1.923], [-7.693, 10.879, -1.923], [-3.846, 5.44, -1.923], [-3.846, 10.879, -1.923], [-11.539, 10.879, -1.923], [0.0, 5.44, -1.923], [-7.693, 9.519, 0.0], [-3.846, 4.08, 0.0], [-3.846, 9.519, 0.0], [-7.693, 14.959, 0.0], [0.0, 4.08, 0.0], [-5.77, 13.599, 0.0], [-1.923, 8.159, 0.0], [-5.77, 8.159, 0.0], [-9.616, 13.599, 0.0], [-1.923, 2.72, 0.0], [-5.77, 12.239, 1.923], [-1.923, 6.8, 1.923], [-5.77, 6.8, 1.923], [-9.616, 12.239, 1.923], [1.923, 6.8, 1.923], [-7.693, 10.879, 1.923], [-3.846, 5.44, 1.923], [-3.846, 10.879, 1.923], [-11.539, 10.879, 1.923], [0.0, 5.44, 1.923], [-7.693, 9.519, 3.846], [-3.846, 4.08, 3.846], [-3.846, 9.519, 3.846], [-7.693, 14.959, 3.846], [0.0, 4.08, 3.846], [-5.77, 13.599, 3.846], [-1.923, 8.159, 3.846], [-5.77, 8.159, 3.846], [-9.616, 13.599, 3.846], [-1.923, 2.72, 3.846], [-5.796, 12.221, 5.765], [-1.902, 6.788, 5.753], [-5.786, 6.769, 5.768], [-9.63, 12.257, 5.79], [1.944, 6.821, 5.769], [-7.721, 10.874, 5.76], [-3.841, 5.446, 5.777], [-3.877, 10.868, 5.76], [-11.536, 10.881, 5.766], [0.031, 5.445, 5.798], [-7.732, 9.415, 7.613], [-1.881, 2.793, 7.654], [-1.903, 8.215, 7.621], [-3.911, 9.441, 7.631], [-7.691, 14.942, 7.676], [-3.811, 4.105, 7.717], [1.923, 2.758, 7.721], [-5.822, 8.075, 7.727], [-5.818, 13.529, 7.72], [0.027, 4.158, 7.794], [0.001, 0.062, 9.513], [-7.712, 10.678, 9.535], [-9.558, 12.18, 9.561], [-3.818, 5.48, 9.635], [1.974, 6.941, 9.581], [-1.941, 6.971, 9.567], [-5.882, 6.657, 9.634], [-3.961, 10.684, 9.586], [0.045, 5.595, 9.736], [-5.83, 12.167, 9.66], [-1.958, 2.813, 11.537], [-7.869, 9.399, 11.599], [-4.228, 9.402, 11.575], [-2.009, 8.205, 11.602], [-7.582, 15.676, 11.721], [-1.647, 5.523, 11.732], [-7.531, 11.967, 11.688], [-10.022, 12.636, 11.826], [-4.17, 5.045, 11.959], [-5.586, 7.058, 11.958], [-4.265, 12.225, 11.828], [0.805, 5.81, 12.395], [-6.164, 13.943, 12.461], [0.044, 3.521, 12.56], [-2.669, 10.301, 13.323], [-0.063, 8.266, 13.321], [-6.062, 9.115, 13.4], [-3.448, 7.255, 13.434], [-9.032, 14.494, 13.409], [-0.796, 1.228, 13.436], [-9.347, 10.725, 13.454], [-3.836, 12.508, 14.778], [-7.14, 10.774, 15.323], [-1.679, 3.373, 15.026], [-1.282, 6.995, 15.453], [-4.566, 5.183, 15.107], [-4.182, 8.919, 15.486], [-10.174, 12.485, 15.35], [1.618, 5.261, 15.473], [-6.816, 14.326, 15.206], [-5.641, 12.679, 16.909], [-6.608, 8.468, 16.938], [-2.797, 11.006, 16.888], [-8.903, 14.275, 17.076], [-9.342, 10.396, 17.025], [-0.708, 4.852, 17.046], [-0.758, 1.68, 17.021], [-3.524, 6.676, 17.072], [0.272, 9.022, 17.027], [-5.078, 10.494, 18.506], [-5.523, 6.91, 19.025], [-2.107, 8.741, 18.506], [-7.972, 12.34, 18.675], [-8.446, 8.666, 19.009], [0.44, 3.26, 18.947], [-7.558, 15.988, 18.841], [-2.563, 5.074, 19.105], [0.834, 6.834, 18.587], [-6.059, 12.071, 20.584], [-6.118, 9.124, 20.643], [-3.175, 10.264, 20.532], [-8.904, 14.215, 20.562], [-9.033, 10.778, 20.612], [-0.225, 5.433, 20.644], [-1.083, 1.328, 20.571], [-3.186, 7.359, 20.625], [-0.202, 8.454, 20.533], [-3.74, 12.506, 22.141], [-4.211, 8.887, 22.673], [-4.668, 5.257, 22.099], [-6.756, 14.268, 22.244], [-7.157, 10.652, 22.654], [1.735, 5.186, 22.491], [-10.25, 12.46, 22.306], [-1.258, 7.074, 22.621], [-1.709, 3.438, 22.176], [-5.694, 12.623, 24.137], [-6.466, 8.429, 24.312], [-2.738, 10.93, 24.18], [-8.926, 14.117, 24.152], [-9.503, 10.486, 24.149], [-0.551, 4.925, 24.185], [-0.739, 1.721, 24.133], [-3.569, 6.654, 24.225], [0.21, 9.128, 24.174]]}, "structure_relaxed_in_r2scan": {"lattice_angstrom": [[3.846, 5.44, 0.0], [-11.539, 10.879, 0.0], [-0.83, -0.285, 41.022]], "species": ["Te", "Te", "Te", "Te", "Te", "Te", "Te", "Te", "Te", "Ti", "Ti", "Ti", "Ti", "Ti", "Si", "Ti", "Ti", "Si", "Si", "Si", "Si", "Si", "Si", "Si", "Si", "Si", "Ti", "Si", "Si", "Si", "Si", "Si", "Si", "Si", "Si", "Si", "Si", "Si", "Si", "Si", "Si", "Si", "Si", "Si", "Si", "Si", "Si", "Si", "Si", "Si", "Si", "Si", "Si", "Si", "Si", "Si", "Si", "Si", "Si", "Si", "Si", "Si", "Si", "Si", "Si", "Si", "Si", "Si", "Si", "Si", "Si", "Si", "Si", "Si", "Si", "Si", "Si", "Si", "Si", "Si", "Si", "Si", "Si", "Si", "Si", "Si", "Si", "Si", "Si", "Si", "Si", "Si", "Si", "Si", "Si", "Si", "Si", "Si", "Si", "Si", "Si", "Si", "Si", "Si", "Si", "Si", "Si", "Si", "Si", "Si", "Si", "Si", "Si", "Si", "Si", "Si", "Si", "Si", "Si", "Si", "Si", "Si", "Si", "Si", "Si", "Si", "Si", "Si", "Si", "Si", "Si", "Si", "Si", "Si", "Si", "Si", "Si", "Si", "Si", "Si", "Si", "Si", "Ti", "Ti", "Si", "Si", "Si", "Ti", "Si", "Si", "Si", "Ti", "Ti", "Ti", "Ti", "Ti", "Ti", "Ti", "Te", "Te", "Te", "Te", "Te", "Te", "Te", "Te", "Te", "Ti", "Ti", "Ti", "Ti", "Ti", "Ti", "Ti", "Ti", "Ti", "Te", "Te", "Te", "Te", "Te", "Te", "Te", "Te", "Te", "Ti", "Ti", "Ti", "Ti", "Ti", "Ti", "Ti", "Ti", "Ti", "Te", "Te", "Te", "Te", "Te", "Te", "Te", "Te", "Te", "Ti", "Ti", "Ti", "Ti", "Ti", "Ti", "Ti", "Ti", "Ti"], "cartesian_positions_angstrom": [[-1.282, 8.941, -15.339], [-1.61, 5.344, -14.861], [-7.125, 12.513, -15.224], [1.673, 7.199, -15.296], [1.359, 3.58, -15.087], [-10.722, 10.848, -15.145], [-7.717, 8.97, -14.886], [-4.232, 10.864, -15.093], [-4.529, 7.058, -14.718], [-5.47, 9.213, -13.339], [-8.037, 14.197, -13.318], [-8.675, 11.142, -13.271], [-0.119, 1.909, -13.334], [-2.195, 10.456, -13.204], [-5.618, 14.408, -12.092], [-4.164, 6.93, -11.897], [-5.405, 11.828, -11.928], [-11.117, 10.68, -11.876], [-3.832, 4.202, -11.759], [-6.746, 7.392, -11.853], [-2.002, 2.622, -11.683], [-9.665, 13.101, -11.686], [-1.927, 8.255, -11.645], [0.037, 3.822, -11.628], [-7.23, 9.809, -11.594], [-3.915, 9.513, -11.436], [-7.468, 13.734, -10.501], [0.025, 5.339, -9.779], [-1.898, 6.785, -9.762], [-3.82, 5.368, -9.698], [-5.763, 6.808, -9.692], [1.856, 6.834, -9.679], [-0.011, 0.102, -9.562], [-3.807, 10.871, -9.543], [-7.578, 10.822, -9.514], [-9.527, 12.191, -9.497], [-5.696, 12.211, -9.392], [-1.908, 8.112, -7.769], [-0.03, 4.076, -7.766], [-5.741, 8.115, -7.717], [-7.692, 15.005, -7.665], [-3.862, 4.087, -7.715], [-1.957, 2.703, -7.728], [-3.84, 9.468, -7.671], [1.935, 2.765, -7.667], [-7.635, 9.495, -7.608], [-5.755, 13.671, -7.612], [-5.76, 12.232, -5.749], [-1.913, 6.801, -5.794], [-5.762, 6.787, -5.775], [-9.601, 12.258, -5.763], [1.9, 6.817, -5.781], [-7.684, 10.893, -5.74], [-3.842, 5.436, -5.78], [-3.834, 10.859, -5.775], [-11.543, 10.926, -5.75], [-0.004, 5.418, -5.802], [-7.693, 9.519, -3.846], [-3.846, 4.08, -3.846], [-3.846, 9.519, -3.846], [-7.693, 14.959, -3.846], [0.0, 4.08, -3.846], [-5.77, 13.599, -3.846], [-1.923, 8.159, -3.846], [-5.77, 8.159, -3.846], [-9.616, 13.599, -3.846], [-1.923, 2.72, -3.846], [-5.77, 12.239, -1.923], [-1.923, 6.8, -1.923], [-5.77, 6.8, -1.923], [-9.616, 12.239, -1.923], [1.923, 6.8, -1.923], [-7.693, 10.879, -1.923], [-3.846, 5.44, -1.923], [-3.846, 10.879, -1.923], [-11.539, 10.879, -1.923], [0.0, 5.44, -1.923], [-7.693, 9.519, 0.0], [-3.846, 4.08, 0.0], [-3.846, 9.519, 0.0], [-7.693, 14.959, 0.0], [0.0, 4.08, 0.0], [-5.77, 13.599, 0.0], [-1.923, 8.159, 0.0], [-5.77, 8.159, 0.0], [-9.616, 13.599, 0.0], [-1.923, 2.72, 0.0], [-5.77, 12.239, 1.923], [-1.923, 6.8, 1.923], [-5.77, 6.8, 1.923], [-9.616, 12.239, 1.923], [1.923, 6.8, 1.923], [-7.693, 10.879, 1.923], [-3.846, 5.44, 1.923], [-3.846, 10.879, 1.923], [-11.539, 10.879, 1.923], [0.0, 5.44, 1.923], [-7.693, 9.519, 3.846], [-3.846, 4.08, 3.846], [-3.846, 9.519, 3.846], [-7.693, 14.959, 3.846], [0.0, 4.08, 3.846], [-5.77, 13.599, 3.846], [-1.923, 8.159, 3.846], [-5.77, 8.159, 3.846], [-9.616, 13.599, 3.846], [-1.923, 2.72, 3.846], [-5.798, 12.232, 5.771], [-1.904, 6.793, 5.757], [-5.782, 6.778, 5.769], [-9.637, 12.256, 5.786], [1.946, 6.819, 5.764], [-7.722, 10.877, 5.759], [-3.841, 5.448, 5.77], [-3.877, 10.876, 5.756], [-11.54, 10.872, 5.774], [0.028, 5.446, 5.8], [-7.728, 9.423, 7.607], [-1.876, 2.78, 7.648], [-1.902, 8.223, 7.62], [-3.904, 9.466, 7.634], [-7.709, 14.946, 7.694], [-3.802, 4.104, 7.698], [1.906, 2.75, 7.712], [-5.813, 8.086, 7.721], [-5.823, 13.544, 7.723], [0.017, 4.166, 7.792], [-0.01, 0.012, 9.582], [-7.678, 10.72, 9.512], [-9.587, 12.17, 9.545], [-3.816, 5.47, 9.617], [1.97, 6.934, 9.582], [-1.949, 7.004, 9.584], [-5.87, 6.685, 9.64], [-3.968, 10.703, 9.597], [0.044, 5.584, 9.744], [-5.827, 12.223, 9.671], [-2.058, 2.849, 11.5], [-7.761, 9.497, 11.566], [-4.213, 9.423, 11.582], [-2.014, 8.272, 11.619], [-7.614, 15.579, 11.802], [-1.666, 5.579, 11.694], [-7.596, 12.129, 11.621], [-10.1, 12.67, 11.796], [-4.189, 4.904, 11.892], [-5.5, 7.048, 11.957], [-4.163, 12.306, 11.745], [0.794, 5.824, 12.368], [-5.987, 13.978, 12.38], [-0.027, 3.56, 12.478], [-2.665, 10.358, 13.332], [-0.068, 8.235, 13.344], [-6.057, 9.074, 13.412], [-3.387, 7.142, 13.455], [-9.158, 14.446, 13.432], [-0.817, 1.272, 13.371], [-9.312, 10.79, 13.422], [-3.819, 12.502, 14.766], [-7.116, 10.759, 15.292], [-1.681, 3.389, 15.022], [-1.282, 6.96, 15.471], [-4.561, 5.158, 15.108], [-4.14, 8.915, 15.404], [-10.208, 12.462, 15.343], [1.666, 5.288, 15.48], [-6.806, 14.32, 15.129], [-5.584, 12.718, 16.888], [-6.577, 8.46, 16.926], [-2.756, 11.005, 16.899], [-8.951, 14.239, 17.046], [-9.291, 10.352, 16.982], [-0.664, 4.825, 17.061], [-0.773, 1.756, 17.028], [-3.555, 6.662, 17.072], [0.259, 9.017, 17.042], [-5.072, 10.508, 18.497], [-5.526, 6.908, 19.033], [-2.118, 8.732, 18.534], [-7.962, 12.333, 18.653], [-8.424, 8.674, 19.01], [0.469, 3.245, 18.961], [-7.551, 15.968, 18.804], [-2.557, 5.078, 19.08], [0.86, 6.838, 18.628], [-6.038, 12.082, 20.575], [-6.064, 9.125, 20.64], [-3.21, 10.253, 20.563], [-8.872, 14.198, 20.567], [-9.035, 10.786, 20.595], [-0.238, 5.446, 20.644], [-1.023, 1.302, 20.573], [-3.19, 7.357, 20.641], [-0.211, 8.445, 20.559], [-3.736, 12.509, 22.183], [-4.21, 8.881, 22.711], [-4.671, 5.247, 22.13], [-6.727, 14.288, 22.25], [-7.144, 10.658, 22.628], [1.742, 5.176, 22.476], [-10.214, 12.451, 22.342], [-1.265, 7.054, 22.608], [-1.696, 3.407, 22.173], [-5.697, 12.646, 24.157], [-6.493, 8.444, 24.336], [-2.715, 10.923, 24.206], [-8.842, 14.146, 24.147], [-9.42, 10.423, 24.182], [-0.6, 4.923, 24.182], [-0.763, 1.69, 24.135], [-3.553, 6.61, 24.241], [0.219, 9.089, 24.169]]}}], "notes_on_the_results": {"notes": ["in 2 of its 3 cells the two crystals have mixed, so the interface isn't abrupt: the barrier there is that of the mixed layer found, and not of the contact's own crystal and face, and the interface energy includes the heat of that reaction, as far as this thin cell and short search let it go", "the search could add or remove atoms at the chemical potentials given, as if from a reservoir, and the interface energy includes what that gained; had the two crystals been their only source, with pure elements left over, the same cells would give 1.21 J/m², or less if those elements reacted in turn"]}, "run_times": ["structure search with the learned potential PET-MAD, 3 runs (166 to 214 atoms): 562 to 1,199 s each on 16 vCPUs (AMD EPYC, Intel Xeon).", "r²SCAN relaxation in our DFT code, 3 runs (166 to 214 atoms): 329 to 520 s each on 16 vCPUs (AMD EPYC, Intel Xeon).", "r²SCAN single point in our DFT code (166 atoms): 1,387 s on 16 vCPUs (Intel Xeon).", "r²SCAN single point in our DFT code (214 atoms): 100 s on 60 vCPUs (AMD EPYC).", "r²SCAN single point in our DFT code (212 atoms): 498 s on 16 vCPUs (Intel Xeon)."]}